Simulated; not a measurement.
{"formula": "Cr2VS4", "space_group": "C2/m", "property": "surface energy and band edges", "of": {"face": "(2 0 -1)", "termination": "S, with Cr at 0.30 Å beneath it as cut"}, "method": {"name": "r²SCAN on a slab, with HSE06 for the band edges that are marked so", "program": "dft", "known_error": "Magnets with a gap are untested, and on ten faces of other crystals ionisation energies were on average 0.8 eV too low in r²SCAN and 0.4 eV off in HSE06, and up to 1.7 and 1.1 too low."}, "notes": ["The slab was started in the crystal's magnetic order, and no other was tried at the face.", "The moments are sizes, for each element's outermost atoms, however deep those lie. Each is within a sphere whose radius is about 0.4 of its atom's shortest bond, so a change in that bond at the face changes the value by that alone.", "The cut breaks 9.1 Cr–S (2.45 Å) bonds per nm², for the two new faces together.", "The slab's atoms weren't shaken in DFT, so any distortion that orders the orbitals at the face may have been missed. In our tests with a U on six faces whose ions have a choice of orbitals, shaking lowered two surface energies, by 12 and 23%.", "The slab is bare and stoichiometric. A learned potential (PET-OMat) chose its cut and starting positions, from which r²SCAN relaxed it, with its middle held. A reconstruction may have been missed.", "The remaining notes are on the crystal's structure and ground state.", "r²SCAN can choose the wrong magnetic order, or give one to a crystal that really has none."], "caution": "The crystal's structure or ground state is in some doubt; see the notes after the results.", "values": {"surface_energy_J_per_m2": 0.52, "ionisation_energy_eV": 5.29, "electron_affinity_eV": 4.6, "ionisation_energy_hse06_eV": 5.93, "electron_affinity_hse06_eV": 4.28, "gap_at_face_eV": 0.69, "tensile_surface_stress_averaged_over_directions_N_per_m": 0.8, "outer_atoms_move_out_from_slab_middle_A": {"S": 0.01}, "moment_within_spheres_of_topmost_atoms_μB": {"Cr": 2.57, "V": 2.15}, "their_moment_within_spheres_in_the_crystal_μB": {"Cr": 2.61, "V": 2.14}}, "structure": {"cell": {"a": 12.825, "b": 3.415, "c": 6.045, "beta": 117.54}, "sites": [["Cr", "4i", 0.2569, 0, 0.2724], ["V", "2a", 0, 0, 0], ["S", "4i", 0.128, 0, 0.4556], ["S", "4i", 0.3661, 0, 0.0309]], "relaxed_in": "r²SCAN", "starting_structure": "a calculated one from the Alexandria database", "slab": {"atoms": 42, "thickness_A": 15.9, "surface_cell": {"a": 6.7, "b": 6.83, "gamma": 105.1}}}, "ground_state": {"method": "r²SCAN", "program": "dft", "energy_above_hull_meV_per_atom": 0, "magnetic_order": "antiferromagnetic"}, "notes_on_the_results": {"notes": ["The remaining notes are on the crystal's structure and ground state.", "Learned potentials relaxed some other structures of this formula and put them higher, and DFT didn't calculate them, so one may still be lower.", "In its magnetic order, a distortion strains the crystal by up to 0.3% and shifts atoms by up to 0.04 Å, which is averaged out in the structure that is given.", "Without a U, the gap in r²SCAN of a compound with moments on an open d shell can be several times too narrow."]}, "run_times": {"this_property": ["The learned potential PET-OMat, first guess at the structure, which DFT may not use (14 atoms): 10 s on 4 vCPUs (AMD EPYC).", "The learned potential PET-OMat, screening and relaxations of candidate slabs, 4 runs: from 46 s (at most 96 atoms, 1 face) to 3.2 min (at most 96 atoms, 15 faces) on 16 vCPUs (Intel Xeon), summing to 5.8 min.", "r²SCAN relaxation in a fixed cell, 7 runs (spin-polarised, cell with vacuum): from 28 s (28 atoms, 16 k-points, 5 steps) to 2.9 min (42 atoms, 36 k-points, 5 steps) on 16 vCPUs, summing to 7.8 min.", "r²SCAN single point, 13 runs (spin-polarised): from 7 s (14 atoms, 150 k-points) to 2.2 min (42 atoms, 72 k-points, cell with vacuum) on 16 vCPUs, summing to 8.3 min.", "r²SCAN single point with band energies, 3 runs (spin-polarised): from 16 s (14 atoms, 100 k-points, bands at 1 k-point) to 69 s (42 atoms, 25 k-points, bands at 20 k-points, cell with vacuum) on 16 vCPUs, summing to 2.3 min.", "r²SCAN single point with band energies (14 atoms, 36 k-points, bands at 1 k-point, spin-polarised): 10 s on 4 vCPUs (Intel Xeon).", "HSE06 single point with band energies (14 atoms, 36 k-points, bands at 7 k-points, spin-polarised): 20 s on 16 vCPUs (AMD EPYC).", "HSE06 single point, 3 runs (28 atoms, spin-polarised, cell with vacuum): from 62 s (9 k-points) to 13 min (12 k-points) on 16 vCPUs, summing to 17 min.", "Together these used 11 vCPU-hours.", "These runs were for 3 cuts of its faces together."]}}